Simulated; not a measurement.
{"formula": "Y2S3", "space_group": "Pnma", "property": "point defect", "of": {"defect": "F on S's site", "site": ["S", "4c", 0.273, 0.25, 0.1949]}, "method": {"name": "r²SCAN supercell at one k-point, searched from several starting structures in PBEsol, corrected for its size, and set against HSE06's band edges", "program": "VASP 6.6.1, with our DFT code for the band edges and the permittivity, and pydefect 0.10.1 for the correction"}, "notes": ["Charges from +1 to −1 were calculated, in a supercell of 60 atoms whose images lie 10.5 Å apart. There, at one mean-value k-point, away from Γ, VASP relaxed twelve defect structures with PBEsol, and then, with r²SCAN, the best at each charge that the defect held. A relaxation stops, often at its first step in the second functional, once it is predicted to gain under 4 meV more in the first or 8 meV in the second, and that gain is counted. One that runs out of steps may have up to 50 meV left. The size correction (after Kumagai and Oba) uses a static permittivity of 16.5 to 18.2 by axis. Of three sites it is on the one that is lowest at a charge of +1, by 0.04 and 0.66 eV in PBEsol. Its other charges were started only there, and on another site its levels may differ.", "Only the nearest neighbours are listed, so longer bonds may be left out.", "The remaining notes are on the crystal's structure and ground state.", "A real form can lie above another if it is made at high pressure or temperature. DFT can also misrank two forms, as r²SCAN puts rutile above anatase, and hcp Co above bcc."], "caution": "Some of these results are doubtful; see the notes after them.", "structure": {"cell": {"a": 10.638, "b": 3.872, "c": 10.512}, "sites": [["Y", "4c", 0.0099, 0.25, 0.1869], ["Y", "4c", 0.1916, 0.25, 0.5046], ["S", "4c", 0.1188, 0.25, 0.9445], ["S", "4c", 0.273, 0.25, 0.1949], ["S", "4c", 0.4535, 0.25, 0.8729]], "relaxed_in": "r²SCAN", "starting_structure": "a calculated one from the Materials Project"}, "values": {"host_band_gap_eV": 1.45, "stable_charges": [1, 0], "transition_levels": [{"charges": "+1/0", "above_valence_band_eV": 1.43, "below_conduction_band_eV": 0.02, "kind": "shallow donor"}], "formation_energy_with_fermi_level_at_valence_band_top_eV": {"+1": -1.15, "0": 0.28}, "formation_energy_with_fermi_level_in_mid_gap_eV": -0.43, "growth_for_these_energies": {"favours_the_defect": "most", "chemical_potentials_from_elements_at_0_K_eV": {"F": -5.19, "S": -2.24}, "in_equilibrium_with": ["solid Y₁₅S₂₂ (structure by analogy)", "solid YSF from the Materials Project"]}}, "ground_state": {"method": "r²SCAN", "program": "our DFT code", "energy_above_hull_meV_per_atom": 17, "magnetic_order": "none"}, "notes_on_the_results": {"notes": ["Aligned by the mean electrostatic potential, HSE06's valence-band top lies 0.37 eV below r²SCAN's, and its conduction-band bottom 0.08 eV above r²SCAN's, whose gap is 1.00 eV with the supercell's settings. Unless it is said below, a deep level stays put while those edges move, so its depth changes by that edge's shift.", "The level (+1/0) is shallow: no deeper state of its electron was found by a search that began in PBEsol, and a hydrogen-like model with a calculated band mass of 0.48 free-electron masses binds it by roughly 0.022 eV.", "At a charge of +1, it has 3 Y at 2.42 to 2.46 Å and 1 S at 2.94 Å, where S had 5 Y at 2.80 to 3.37 Å and 1 S at 3.10 Å (of which 2 Y are now 3.77 to 4.20 Å away), and lies 0.8 Å off the site.", "At a charge of −1 the extra electrons spread widely from each of the search's usual starting structures that settled in PBEsol, whose conduction band lies too low. So four distorted starting structures were relaxed again at a k-point where that band lies 0.82 eV higher. None gave a settled structure with those electrons localised in the gap. A DX centre isn't ruled out.", "F₂ is taken as no richer than at 1000 K and 1 bar, and all else is at 0 K. With the Fermi level less than 1.15 eV above the valence-band top its energy is below zero, so it would form until it had pushed the Fermi level back.", "The remaining notes are on the crystal's structure and ground state.", "The crystal lies 17 meV per atom above another structure of this formula, one built by analogy with a form of Tm₂S₃, in space group Ia-3.", "Another structure of this formula, a measured one (COD 4030479) in space group P2_1/m, lies 7 meV per atom below the crystal.", "At its size, the gap in r²SCAN is typically 20 to 40% too narrow, by our tests, and can be under half the real one."], "on_the_method": {"known_error": "Twenty donors' levels were 0.15 eV from measured ones on average, but the seven deeper than 0.1 eV were 0.4 off and the worst 1.4; formation energies were 0.5 eV off for Schottky and Frenkel pairs, nearly all in halides, and a like calculation of neutral oxygen vacancies was 0.8 eV off."}}, "run_times": {"this_property": ["Our DFT code, r²SCAN single point (20 atoms, 24 k-points): 11 s on 4 vCPUs (Intel Xeon).", "Our DFT code, HSE06 single point (20 atoms, 32 k-points): 57 s on 32 vCPUs (Intel Xeon).", "Our DFT code, r²SCAN single point with band energies (20 atoms, 48 k-points, bands at 4 k-points): 18 s on 4 vCPUs (Intel Xeon).", "Our DFT code, r²SCAN DFPT Γ-point phonons, permittivity and Born charges with their ground state (20 atoms, 72 k-points, further k-points of its own for the field's response): 2.7 min on 16 vCPUs (AMD EPYC).", "pydefect, finite-size charge corrections, 11 runs: 2 to 5 s each on 4 vCPUs, summing to 35 s.", "Its runs, timed or not, include those on the perfect crystal, and any on an element, but not those behind its hull of competing phases."]}}